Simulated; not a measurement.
{"formula": "MgMoTeO6", "space_group": "P2_12_12", "property": "band gap under pressure", "method": {"name": "r²SCAN+rVV10, from cells of slightly less and more volume with the shape and atoms relaxed, at 0 K", "program": "dft", "known_error": "In our tests of r²SCAN on nine mostly stiff crystals without moments, the gap's dE/d ln V was on average 1.0 eV from the measured one and its dE/dP 7 meV per GPa, though a soft crystal's error per GPa can be many times that."}, "notes": ["Its molecules, chains or layers are only weakly bound to one another, so the modulus, and any slope per GPa, is rough.", "The slopes leave out spin–orbit coupling, which can change them.", "The remaining notes are on the crystal's structure and ground state.", "In a wide-gap oxide of Ti, V, Nb, Ta, Mo or W, the gap in r²SCAN+rVV10 is typically 0 to 15% below the measured edge of absorption, by our tests."], "structure": {"cell": {"a": 5.02, "b": 5.255, "c": 8.816}, "sites": [["Mg", "2a", 0, 0, 0.0317], ["Mo", "2b", 0, 0.5, 0.6889], ["Te", "2b", 0, 0.5, 0.2465], ["O", "4c", 0.1492, 0.2831, 0.5721], ["O", "4c", 0.2233, 0.671, 0.1065], ["O", "4c", 0.2346, 0.1733, 0.2068]], "relaxed_in": "r²SCAN+rVV10", "starting_structure": "a measured one from the Crystallography Open Database"}, "values": {"gap_slope_with_pressure_meV_per_GPa": -44.3, "gap_slope_with_log_volume_eV": 2.71, "least_direct_gap_slope_with_log_volume_eV": 2.47, "hydrostatic_bulk_modulus_GPa": 61.2}, "ground_state": {"method": "r²SCAN+rVV10", "program": "dft", "energy_above_hull_meV_per_atom": 11, "band_gap_eV": 3.32, "band_gap_with_spin_orbit_eV": 3.29, "magnetic_order": "none"}, "notes_on_the_results": {"notes": ["With 2% less and more volume (steps of 0.02 in ln V), and the shape and atoms relaxed, the pressure changes by +1.34 and −1.11 GPa, which is a bulk modulus of 61.2 GPa. Each 1% of volume changes a by 0.12%, b by 0.26% and c by 0.62%.", "The r²SCAN+rVV10 gap changes by −58 meV when squeezed and by +51 meV when stretched, so dE/d ln V is 2.71 eV and dE/dP is −44.3 meV per GPa.", "The least direct gap changes by −52 meV when squeezed and by +46 meV when stretched, so its dE/d ln V is 2.47 eV and its dE/dP is −40.3 meV per GPa."]}, "run_times": {"this_property": ["r²SCAN+rVV10 relaxation in a fixed cell, 8 runs (18 atoms, 150 k-points): from 16 s (2 steps) to 33 s (6 steps) on 16 vCPUs (AMD EPYC), summing to 3.3 min.", "r²SCAN+rVV10 single point with band energies, 3 runs (18 atoms, 48 k-points): from 9 s (bands at 41 k-points) to 13 s (bands at 59 k-points) on 16 vCPUs (AMD EPYC), summing to 34 s.", "Together these used 61 vCPU-minutes."]}}